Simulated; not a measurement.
{"film": "amorphous TeO₂", "guest": "Ir", "method": "Plane-wave PAW DFT in our DFT code, at Γ, in fixed periodic cells with one added atom of the guest. Many starts were proposed by a learned potential, and r²SCAN found every structure here, with a cutoff of 330 eV, coarse grids and a held total spin. Energies are single points at those structures, with a free spin and the program's search for lower electronic states, in r²SCAN, r²SCAN+rVV10 and PBEsol at 570 eV, and in HSE06 and DD-PBE0 at 510 eV. (The cutoffs are smooth, and the program's warnings quote their upper ends, 10% higher.) Another method may prefer another site, spin or path than r²SCAN's. DD-PBE0 is PBE0 with 1/ε∞ of exact exchange, here 0.22. A full shell with a wide gap was tested for a magnetic state only in r²SCAN. There is no spin–orbit coupling, and no thermal or zero-point term. A cell's highest filled and lowest empty Kohn–Sham levels are given where they lie at the guest, shifted for its images, which can put them outside the gap.", "cells": "The film is modelled by 6 periodic cells, with no surface, which were chosen from 8 for a low energy and a wide gap. First the learned potential PET-MAD-S 1.6 quenched them from the melt at a median rate of about 50 K/ps, with springs to keep hot anions from pairing. r²SCAN, in an earlier build of our DFT code, then aged each by keeping whichever of over 100 local disturbances lowered it, and r²SCAN+rVV10 relaxed it to zero stress. This record uses 2 of them.", "check_against_measurements": "We found no measured energy of solution or charge level to check these against. Ten ions' bonds in silica, two silicate glasses and As₂Se₃ were a mean of 3.7% from those in X-ray absorption, and mostly too long, which missed our mark of 3%. The measured ions have compensating charges nearby, which these lack, and six are in a glass of another composition.", "known_errors": "Cells scatter by a median 0.14 eV, and in 10 trials another seed's first search moved the stablest energy by a mean of 0.15 eV (each about 6% of a typical one), and at worst by 0.65 eV. In cells four times as large, 9 energies at charge +1 moved by a mean of 0.02 eV (about 1%), 16 at +2 by 0.10 eV (2%), and 10 at higher charges by 0.25 eV (5%), and at worst by 0.53 eV. About a tenth of charged sites have a potential that is centred away from the guest, and can be further off. VASP's r²SCAN, at the same structures, differed from 21 energies of solution by a mean of 0.04 eV (1.5%). A search twice as hard found a site over 0.1 eV lower for 16 of 81 charges, and ended that much higher for 3. Real films have rarer and deeper sites, and other defects, than a few small cells do, and their density may differ.", "film_alone": {"atoms_in_a_cell": {"O": 68, "Te": 34}, "density_g_per_cm3": 5.61, "r²SCAN_permittivity_at_Γ_as_a_median_of_three_cells": {"static": 24.56, "optical": 4.49}, "gap_at_Γ_eV": {"r²SCAN": 3.12, "r²SCAN+rVV10": 3.09, "PBEsol": 2.74, "HSE06": 3.91, "DD-PBE0": 4.42}}, "definitions": "An energy of solution is that of moving one atom from its own crystal (fcc Ir, relaxed in each semilocal method on a dense mesh), or from the vacuum, to the lowest site found in a cell. Any electrons go to or from the middle of that method's gap. A real contact sets another Fermi level, and each eV higher adds the charge × 1 eV, so a negative energy needn't mean that the metal dissolves. A charge is the whole cell's, and needn't be the guest's oxidation state. Its images are corrected by Kumagai and Oba's scheme. Charges from −1 to +3 were tried. A learned potential relaxed over 100 starts in a cell, in its voids and its bonds, and at each charge r²SCAN relaxed the lowest few and some others. In cell 1 r²SCAN also started from low sites found there for Al and Mo. In cell 2 r²SCAN also started from low sites found there for W, Rh and Ni. The guest replaces no atom, so a slow reaction with the film could end lower. A charge has values only if r²SCAN leaves no loose electron, hole or spin in the film in at least half of the cells, though the film's own bonds may take up or give a pair of electrons. A level under 0 or over the gap lies in a band. Two of the film's atoms count as bonded up to 0.33 Å over their covalent radii's sum, unless both are Si, Ge, B or P and they share two or more N, O or C neighbours. A bond is listed as broken or made only if their distance also changes by over 0.5 Å, and a metal's contacts with metals, Si or Ge aren't listed.", "stablest_charge_at_mid-gap": {"r²SCAN": "+1", "r²SCAN+rVV10": "+1", "PBEsol": "−1", "HSE06": "+1", "DD-PBE0": "+1"}, "its_mean_energy_of_solution_eV": {"from_the_free_atom": {"r²SCAN": -5.66, "r²SCAN+rVV10": -6.18, "PBEsol": -6.99, "HSE06": -5.27, "DD-PBE0": -5.3}}, "references'_moments_μB": {"the_free_atom": 3.0}, "mean_charge_levels_over_the_valence_edge_eV": {"r²SCAN": {"+3/+1": 1.41, "+1/−1": 1.59}, "r²SCAN+rVV10": {"+3/+1": 1.42, "+1/−1": 1.57}, "PBEsol": {"+3/+1": 1.28, "+1/−1": 1.33}, "HSE06": {"+3/+1": 1.86, "+1/−1": 2.18}, "DD-PBE0": {"+3/+1": 2.11, "+1/−1": 2.39}}, "methods_agree_on": {"the_stablest_charge": false, "the_sign_from_its_crystal": true, "the_sign_from_the_free_atom": true}, "by_charge": {"+1": {"mean_from_its_crystal_eV": {"PBEsol": 1.46}, "mean_from_the_free_atom_eV": {"r²SCAN": -5.66, "r²SCAN+rVV10": -6.18, "PBEsol": -6.91, "HSE06": -5.27, "DD-PBE0": -5.3}, "r²SCAN_lowest_sites": {"cell 1": {"charge_correction_in_that_eV": -0.05, "film's_bonds_changed": {"broken": {"Te–O": 10}, "made": {"Te–O": 6}}, "guest's_Bader_charge_e": 1.09, "cell's_moment_μB": 0, "highest_filled_level": {"over_the_film's_valence_edge_eV": 0.86, "share_on_the_guest": 0.56}}, "cell 2": {"charge_correction_in_that_eV": 0.06, "film's_bonds_changed": {"broken": {"Te–O": 3}, "made": {"Te–O": 1}}, "guest's_Bader_charge_e": 1.03, "cell's_moment_μB": 0, "highest_filled_level": {"over_the_film's_valence_edge_eV": 0.97, "share_on_the_guest": 0.57}}}}, "+3": {"mean_from_its_crystal_eV": {"r²SCAN": 1.75, "r²SCAN+rVV10": 1.65, "PBEsol": 1.65}, "mean_from_the_free_atom_eV": {"r²SCAN": -5.35, "r²SCAN+rVV10": -5.92, "PBEsol": -6.73, "HSE06": -5.08, "DD-PBE0": -5.1}, "r²SCAN_lowest_sites": {"cell 1": {"charge_correction_in_that_eV": 0.28, "film's_bonds_changed": {"broken": {"Te–O": 26}, "made": {"Te–O": 24}}, "guest's_Bader_charge_e": 1.52, "cell's_moment_μB": 0, "highest_filled_level": {"over_the_film's_valence_edge_eV": 0.54, "share_on_the_guest": 0.49}}, "cell 2": {"charge_correction_in_that_eV": 0.37, "film's_bonds_changed": {"broken": {"Te–O": 5}, "made": {"Te–O": 4}}, "guest's_Bader_charge_e": 1.53, "cell's_moment_μB": 0, "highest_filled_level": {"over_the_film's_valence_edge_eV": 0.65, "share_on_the_guest": 0.59}}}}}, "doubts": ["Some of these results are doubtful; see the notes after them."], "notes_on_the_results": {"doubts": ["No lower charge than the stablest was tried.", "At charge 0 in cell 1, in r²SCAN, r²SCAN+rVV10, PBEsol, HSE06 and DD-PBE0, much of the spin lies in the film, away from the guest."]}, "run_times": ["the guest's starting places, by geometry alone, 2 runs: 4 to 5 s each on 4 vCPUs (AMD EPYC 9755).", "relaxations with a learned potential, and not DFT, 20 runs (103 atoms): 3 to 18 s each on one shared H100.", "relaxations at each charge, in r²SCAN at the searches' cutoff, in our DFT code, 2 runs (103 atoms): 240 to 241 s each on one H100.", "relaxations at each charge, in r²SCAN at the searches' cutoff, in our DFT code, 12 runs (103 atoms): 644 to 2,853 s each on 4 vCPUs (AMD EPYC, AMD EPYC 9755, Intel Xeon).", "relaxations of the film with the guest taken out, in r²SCAN at the searches' cutoff, in our DFT code, 3 runs (102 atoms): 445 to 1,275 s each on 4 vCPUs (AMD EPYC 9755).", "single points in r²SCAN, with the search for lower states, in our DFT code, 3 runs (102 atoms): 56 to 386 s each on 8 vCPUs (AMD EPYC 9755).", "single points in r²SCAN, then r²SCAN+rVV10, then PBEsol, with the search for lower states, in our DFT code, 12 runs (102 to 103 atoms): 82 to 408 s each on 8 vCPUs (AMD EPYC, AMD EPYC 9755).", "single points in HSE06, then DD-PBE0, with the search for lower states, in our DFT code, 2 runs (102 atoms): 13 to 18 s each on one H200.", "single points in HSE06, then DD-PBE0, with the search for lower states, in our DFT code, 10 runs (103 atoms): 30 to 96 s each on one H100.", "the free atom in r²SCAN, in our DFT code (1 atoms): 272 s on 8 vCPUs (AMD EPYC).", "the free atom in r²SCAN+rVV10, in our DFT code (1 atoms): 353 s on 8 vCPUs (AMD EPYC).", "the free atom in PBEsol, in our DFT code (1 atoms): 389 s on 8 vCPUs (AMD EPYC).", "the free atom in HSE06, in our DFT code (1 atoms): 138 s on 8 vCPUs (AMD EPYC).", "the free atom in DD-PBE0, in our DFT code (1 atoms): 141 s on 8 vCPUs (Intel Xeon).", "the guest's own crystal, relaxed in r²SCAN, in our DFT code (1 atoms): 13 s on 8 vCPUs (AMD EPYC).", "the guest's own crystal, relaxed in r²SCAN+rVV10, in our DFT code (1 atoms): 15 s on 8 vCPUs (AMD EPYC).", "the guest's own crystal, relaxed in PBEsol, in our DFT code (1 atoms): 10 s on 8 vCPUs (AMD EPYC)."]}